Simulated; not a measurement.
{"formula": "Rb2MoS3", "space_group": "P-1", "property": "effective masses", "method": {"name": "r²SCAN+rVV10 without spin–orbit coupling or phonons, as the bare bands' conductivity masses, averaged over each edge's carriers at 300 K", "program": "The DFT code and BoltzTraP2 26.3.1"}, "notes": ["A carrier's mass is the harmonic mean over directions.", "The distance to the next band is the least at one k-point, among the states within 0.1 eV of the edge.", "The moments are held in their order, which a real crystal may have lost at 300 K. Another order, even of nearly the same energy, can halve or double a heavy mass.", "Coordinates of k are in the reciprocal axes of the conventional cell.", "The remaining notes are on the crystal's structure and ground state.", "Without a U, the gap in r²SCAN+rVV10 of a compound with moments on an open d shell can be several times too narrow.", "r²SCAN+rVV10 can choose the wrong magnetic order, or give one to a crystal that really has none."], "caution": "Some of these results are doubtful; see the notes after them.", "structure": {"cell": {"a": 6.917, "b": 7.43, "c": 8.579, "alpha": 73.12, "beta": 68.44, "gamma": 64.61}, "sites": [["Rb", "2i", 0.0847, 0.1964, 0.1395], ["Rb", "2i", 0.3295, 0.5731, 0.3088], ["Mo", "2i", 0.3801, 0.0508, 0.6666], ["S", "2i", 0.1744, 0.3666, 0.7237], ["S", "2i", 0.2657, 0.959, 0.4907], ["S", "2i", 0.3873, 0.8253, 0.9054]], "relaxed_in": "r²SCAN+rVV10", "starting_structure": "a calculated one from the Open Quantum Materials Database"}, "values": {"electron_mass_mₑ": 5.1, "electron_masses_by_direction_mₑ": {"at 17° from [1−11]": 4.4, "at 22° from [10−1]": 4.9, "at 14° from b": 6.6}, "electron_density_of_states_mass_mₑ": 6.1, "effective_density_of_conduction_states_at_300_K_per_cm3": 3.8e+20, "conduction_bottom_at": "near k = (0.4, −0.25, 0.41)", "distance_to_the_next_conduction_band_of_its_spin_eV": 0.05, "hole_mass_mₑ": 4.7, "hole_masses_by_direction_mₑ": {"at 15° from a": 3.1, "at 19° from [1−1−1]": 5.2, "at 22° from the normal to the ac plane": 8.6}, "hole_density_of_states_mass_mₑ": 5.6, "effective_density_of_valence_states_at_300_K_per_cm3": 3.3e+20, "valence_top_at": "zone-boundary point k = (0, 0.5, 0.5)", "distance_to_the_next_valence_band_of_its_spin_eV": 1.09}, "ground_state": {"method": "r²SCAN+rVV10", "program": "dft", "energy_above_hull_meV_per_atom": 26, "magnetic_order": "antiferromagnetic"}, "notes_on_the_results": {"notes": ["The gap of these bands, 0.55 eV, is well under HSE06's, 1.37, but HSE06 can overstate the gaps of such compounds, so either may be the nearer.", "The real crystal may be a metal, without these band edges."], "on_the_method": {"known_error": "We have no test on magnets or on bands as narrow as its electrons' and holes', whose masses depend strongly on the functional, and whose real carriers often hop as small polarons."}}, "run_times": {"this_property": ["r²SCAN+rVV10 single point with band energies, 6 runs (12 atoms, 120 k-points, spin-polarised): from 19 s (bands at 85 k-points) to 1.7 min (bands at 320 k-points) on 16 vCPUs, summing to 5.4 min.", "BoltzTraP2, band interpolation and Boltzmann transport (12 atoms, 8 bands, 344 irreducible k-points): 7 s on 4 vCPUs (AMD EPYC).", "Together these used 87 vCPU-minutes."]}}